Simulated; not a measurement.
{"formula": "La3YO6", "space_group": "R-3", "property": "core-level binding energy in X-ray photoemission", "of": {"line": "La 3d5/2"}, "method": {"name": "HSE06 without the valence electrons' spin–orbit coupling, with a core electron taken out of one atom in a supercell of 40 atoms, and the valence electrons relaxed (ΔSCF)", "program": "dft", "known_error": "In our tests without moments, this calculation in HSE06 put 15 measured lines of elements past Ti too low by 0.4 to 2.8 eV, so only differences between one element's crystals should be set against measurements."}, "notes": ["The hole leaves the supercell charged. The DFT code adds 0.59 eV for its periodic images, with the electrons' permittivity of 3.9 to 4.0 that it gives in r²SCAN.", "Counted from the valence band's top, an energy tells as much of that top as of the atom's charge, and a spectrum that is counted from the Fermi level would lie higher.", "A real line of La is often split, since a hole can change the filling of the f shell or couple to it, and this gives only one energy for it.", "The energies are the calculation's own, with no measured line to set their scale. In the supercell, the DFT code's search for a lower state of the electrons was off. Satellites, vibrations and surfaces are left out.", "The remaining notes are on the crystal's structure and ground state.", "The gap in r²SCAN is typically 20 to 30% too narrow, by our tests."], "caution": "The crystal's structure or ground state is in some doubt; see the notes after the results.", "values": {"binding_energy_from_the_valence_band_top_eV": 826.68, "counted_from": "the valence band's top"}, "structure": {"cell": {"a": 10.145, "c": 11.787}, "sites": [["La", "18f", 0.0384, 0.2661, 0.2089], ["Y", "3a", 0, 0, 0], ["Y", "3b", 0, 0, 0.5], ["O", "18f", 0.0274, 0.1845, 0.8776], ["O", "18f", 0.0303, 0.2121, 0.4056]], "relaxed_in": "r²SCAN", "starting_structure": "a calculated one from the Alexandria database"}, "ground_state": {"method": "r²SCAN", "program": "dft", "energy_above_hull_meV_per_atom": 4, "magnetic_order": "none"}, "notes_on_the_results": {"notes": ["The same calculation in plain r²SCAN gives 829.06 eV. Part of that difference is the core's own, and alike in all of the element's crystals.", "The remaining notes are on the crystal's structure and ground state.", "Learned potentials relaxed some other structures of this formula and put them higher, and DFT didn't calculate them, so one may still be lower."]}, "run_times": {"this_property": ["HSE06 single point (20 atoms, 18 k-points): 16 s on 16 vCPUs (AMD EPYC).", "r²SCAN DFPT permittivity and Born charges with their ground state (20 atoms, 32 k-points, further k-points of its own for the field's response): 14 s on 16 vCPUs (AMD EPYC).", "pydefect, image-charge correction: 2 s on 4 vCPUs (Intel Xeon).", "HSE06 ΔSCF core-level binding energy from a ground state and a spin-polarised core-hole run (40 atoms, 9 k-points): 47 min on 16 vCPUs (AMD EPYC).", "r²SCAN single point (20 atoms, 18 k-points): 8 s on 4 vCPUs (AMD EPYC).", "r²SCAN ΔSCF core-level binding energy from a ground state and a spin-polarised core-hole run (40 atoms, 9 k-points): 62 s on 16 vCPUs (AMD EPYC).", "Together these used 13 vCPU-hours."]}}